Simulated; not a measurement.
{"formula": "MnAl2O4", "space_group": "Fd-3m", "property": "formation and cohesive energy", "units": {"formation energy": "eV per atom", "cohesive energy": "eV per atom"}, "notes": ["These energies are for 0 K, without zero-point motion, and without spin–orbit coupling unless their method names it.", "The starting structure is a calculated one from the Materials Project, with 14 atoms in the primitive cell.", "The ground states with a U are in r²SCAN+U (U = 1.7 eV on Mn) and PBE+U (U = 3.9 eV on Mn).", "Each ground state has the lowest of a few collinear magnetic orders, which needn't be the real crystal's.", "A method without structure_from relaxed the crystal itself. Its time sums all of its runs on this crystal, with any search of magnetic orders. A method with structure_from starts from that ground state, whose runs its time leaves out, and so does one with relaxed_again_from, which then relaxes the crystal by its own method. Runs on elements and free atoms, which many crystals share, are mostly left out too. Machines differ, so like runs' times can differ severalfold. K-points are counted before symmetry."], "calculated": {"the local density approximation": [{"method": "LDA", "program": "our DFT code", "notes": ["Its PAW files were made for PBE, and in tests two programs' LDA formation energies typically differed by 0.01 eV per atom, and by 0.02 in oxides."], "values": {"formation energy": -2.811}, "magnetic_order": "antiferromagnetic", "vCPU_hours": 0.08, "longest_run": "Our DFT code, LDA single point with band energies (14 atoms, 7×7×7 k-mesh, bands at 34 k-points, spin-polarised): 11 s on 4 vCPUs (AMD EPYC)"}], "GGAs": [{"method": "BLYP", "program": "our DFT code", "values": {"formation energy": -2.726}, "magnetic_order": "antiferromagnetic", "vCPU_hours": 0.077, "longest_run": "Our DFT code, BLYP single point with band energies (14 atoms, 7×7×7 k-mesh, bands at 33 k-points, spin-polarised): 12 s on 4 vCPUs (AMD EPYC)"}, {"method": "PBE", "program": "our DFT code", "values": {"formation energy": -2.535}, "magnetic_order": "antiferromagnetic", "vCPU_hours": 0.069, "longest_run": "Our DFT code, PBE single point with band energies (14 atoms, 7×7×7 k-mesh, bands at 33 k-points, spin-polarised): 10 s on 4 vCPUs (AMD EPYC)"}, {"method": "PBEsol", "program": "our DFT code", "values": {"formation energy": -2.588}, "magnetic_order": "antiferromagnetic", "vCPU_hours": 0.073, "longest_run": "Our DFT code, PBEsol single point with band energies (14 atoms, 7×7×7 k-mesh, bands at 33 k-points, spin-polarised): 11 s on 4 vCPUs (AMD EPYC)"}, {"method": "revPBE", "program": "our DFT code", "values": {"formation energy": -2.407}, "magnetic_order": "antiferromagnetic", "vCPU_hours": 0.074, "longest_run": "Our DFT code, revPBE single point with band energies (14 atoms, 7×7×7 k-mesh, bands at 33 k-points, spin-polarised): 11 s on 4 vCPUs (AMD EPYC)"}, {"method": "RPBE", "program": "our DFT code", "values": {"formation energy": -2.399}, "magnetic_order": "antiferromagnetic", "vCPU_hours": 0.081, "longest_run": "Our DFT code, RPBE single point with band energies (14 atoms, 7×7×7 k-mesh, bands at 33 k-points, spin-polarised): 12 s on 4 vCPUs (AMD EPYC)"}], "GGAs with dispersion forces": [{"method": "BEEF-vdW", "program": "VASP 6.6.1", "values": {"formation energy": -2.628}, "magnetic_order": "antiferromagnetic"}, {"method": "optB86b-vdW", "program": "VASP 6.6.1", "values": {"formation energy": -2.746}, "magnetic_order": "antiferromagnetic"}, {"method": "optB88-vdW", "program": "VASP 6.6.1", "values": {"formation energy": -2.853}, "magnetic_order": "antiferromagnetic"}, {"method": "PBE+D3", "program": "our DFT code", "caution": "Some of these results are doubtful; see the notes after them.", "values": {"formation energy": -2.628}, "magnetic_order": "antiferromagnetic", "vCPU_hours": 0.071, "longest_run": "Our DFT code, PBE+D3 single point with band energies (14 atoms, 7×7×7 k-mesh, bands at 33 k-points, spin-polarised): 10 s on 4 vCPUs (AMD EPYC)", "notes_on_the_results": {"notes": ["D3's coefficients change steeply with this crystal's size, which may have given it a false cell, energy, modulus or magnetic order."]}}, {"method": "rev-vdW-DF2", "program": "VASP 6.6.1", "values": {"formation energy": -2.735}, "magnetic_order": "antiferromagnetic"}, {"method": "revPBE+D3", "program": "our DFT code", "caution": "Some of these results are doubtful; see the notes after them.", "values": {"formation energy": -2.582}, "magnetic_order": "antiferromagnetic", "vCPU_hours": 0.082, "longest_run": "Our DFT code, revPBE+D3 single point with band energies (14 atoms, 7×7×7 k-mesh, bands at 33 k-points, spin-polarised): 12 s on 4 vCPUs (AMD EPYC)", "notes_on_the_results": {"notes": ["D3's coefficients change steeply with this crystal's size, which may have given it a false cell, energy, modulus or magnetic order."]}}, {"method": "rVV10", "program": "VASP 6.6.1", "values": {"formation energy": -2.725}, "magnetic_order": "antiferromagnetic"}, {"method": "vdW-DF-cx", "program": "VASP 6.6.1", "values": {"formation energy": -2.689}, "magnetic_order": "antiferromagnetic", "notes_on_the_results": {"notes": ["Its formation energy is from antiferromagnetic fcc Mn (space group Fm-3m, not its usual form), fcc Al (space group Fm-3m) and O₂ molecules."]}}, {"method": "vdW-DF2", "program": "VASP 6.6.1", "values": {"formation energy": -2.904}, "magnetic_order": "antiferromagnetic"}, {"method": "vdW-DF3-opt2", "program": "VASP 6.6.1", "values": {"formation energy": -2.764}, "magnetic_order": "antiferromagnetic", "notes_on_the_results": {"notes": ["Its formation energy is from antiferromagnetic fcc Mn (space group Fm-3m, not its usual form), fcc Al (space group Fm-3m) and O₂ molecules."]}}], "meta-GGAs": [{"method": "LAK", "program": "VASP 6.6.1", "values": {"formation energy": -2.945}, "magnetic_order": "antiferromagnetic", "notes_on_the_results": {"notes": ["These runs have the setting PREC = Accurate, and the elements' have PREC = Normal."]}}, {"method": "MS2", "program": "VASP 6.6.1", "values": {"formation energy": -2.724}, "magnetic_order": "antiferromagnetic", "notes_on_the_results": {"notes": ["These runs have the setting PREC = Accurate, and the elements' have PREC = Normal.", "Its formation energy is from antiferromagnetic distorted δ-Mn (space group I4/mmm, not its usual form), fcc Al (space group Fm-3m) and O₂ molecules."]}}, {"method": "revTPSS", "program": "VASP 6.6.1", "notes": ["In our tests this functional took one or more elements, which it isn't run on, to energies that seem too low by over 0.1 eV per atom. A compound could do the same."], "values": {"formation energy": -2.62}, "magnetic_order": "antiferromagnetic"}, {"method": "r²SCAN", "program": "our DFT code", "values": {"formation energy": -2.933, "cohesive energy": 6.04}, "magnetic_order": "antiferromagnetic", "vCPU_hours": 0.092, "longest_run": "Our DFT code, r²SCAN single point with band energies (14 atoms, 7×7×7 k-mesh, bands at 32 k-points, spin-polarised): 14 s on 4 vCPUs (AMD EPYC)", "notes_on_the_results": {"notes": ["Its formation energy is from antiferromagnetic δ-Mn (space group Im-3m, lower in r²SCAN than its usual form), fcc Al (space group Fm-3m) and O₂ molecules."]}}, {"method": "r²SCAN", "program": "VASP 6.6.1", "values": {"formation energy": -2.949, "cohesive energy": 6.04}, "magnetic_order": "antiferromagnetic", "notes_on_the_results": {"notes": ["Its formation energy is from antiferromagnetic δ-Mn (space group Im-3m, lower in r²SCAN than its usual form), fcc Al (space group Fm-3m) and O₂ molecules."]}}, {"method": "r²SCAN+D3", "program": "our DFT code", "caution": "Some of these results are doubtful; see the notes after them.", "values": {"formation energy": -2.981}, "magnetic_order": "antiferromagnetic", "vCPU_hours": 0.097, "longest_run": "Our DFT code, r²SCAN+D3 single point (14 atoms, 7×7×7 k-mesh, spin-polarised): 14 s on 4 vCPUs (Intel Xeon)", "notes_on_the_results": {"notes": ["D3's coefficients change steeply with this crystal's size, which may have given it a false cell, energy, modulus or magnetic order."]}}, {"method": "r²SCAN+D4", "program": "our DFT code", "values": {"formation energy": -2.986}, "magnetic_order": "antiferromagnetic", "vCPU_hours": 0.1, "longest_run": "Our DFT code, r²SCAN+D4 single point with band energies (14 atoms, 7×7×7 k-mesh, bands at 32 k-points, spin-polarised): 14 s on 4 vCPUs (AMD EPYC)"}, {"method": "r²SCAN+rVV10", "program": "our DFT code", "values": {"formation energy": -2.982, "cohesive energy": 6.17}, "magnetic_order": "antiferromagnetic", "vCPU_hours": 0.18, "longest_run": "Our DFT code, r²SCAN+rVV10 single point with band energies (14 atoms, 7×7×7 k-mesh, bands at 32 k-points, spin-polarised): 23 s on 16 vCPUs (Intel Xeon)", "notes_on_the_results": {"notes": ["Its formation energy is from antiferromagnetic δ-Mn (space group Im-3m, lower in r²SCAN+rVV10 than its usual form), fcc Al (space group Fm-3m) and O₂ molecules."]}}, {"method": "SCAN", "program": "VASP 6.6.1", "values": {"formation energy": -2.959}, "magnetic_order": "antiferromagnetic", "notes_on_the_results": {"notes": ["These runs have the setting PREC = Accurate, and the elements' have PREC = Normal."]}}], "functionals with a Hubbard U": [{"method": "PBE+U", "program": "our DFT code", "is_fitted_to_such_measurements": true, "notes": ["The reference energies of O₂, F₂, Cl₂ and each metal with a U, and most values of U, were fitted to measured formation enthalpies, which may have included this crystal's."], "values": {"formation energy": -2.969}, "magnetic_order": "antiferromagnetic", "vCPU_hours": 0.077, "longest_run": "Our DFT code, PBE+U single point with band energies (14 atoms, 7×7×7 k-mesh, bands at 32 k-points, spin-polarised): 11 s on 4 vCPUs (AMD EPYC)"}, {"method": "r²SCAN+U", "program": "our DFT code", "is_fitted_to_such_measurements": true, "notes": ["The reference energies of O₂, F₂, Cl₂ and each metal with a U, and most values of U, were fitted to measured formation enthalpies, which may have included this crystal's."], "values": {"formation energy": -3.024}, "magnetic_order": "antiferromagnetic", "vCPU_hours": 0.097, "longest_run": "Our DFT code, r²SCAN+U single point (14 atoms, 7×7×7 k-mesh, spin-polarised): 16 s on 4 vCPUs (Intel Xeon)"}], "hybrid functionals": [{"method": "B3LYP", "program": "our DFT code", "values": {"formation energy": -3.033}, "magnetic_order": "antiferromagnetic", "vCPU_hours": 0.8, "longest_run": "Our DFT code, B3LYP relaxation (14 atoms, 3×3×3 k-mesh, spin-polarised, 5 steps): 37 s on 16 vCPUs (Intel Xeon)"}, {"method": "HSE06", "program": "our DFT code", "values": {"formation energy": -2.84}, "magnetic_order": "antiferromagnetic", "vCPU_hours": 0.92, "longest_run": "Our DFT code, HSE06 single point (14 atoms, 3×3×3 k-mesh, spin-polarised): 34 s on 16 vCPUs (AMD EPYC)"}, {"method": "HSEsol", "program": "our DFT code", "values": {"formation energy": -2.933}, "magnetic_order": "antiferromagnetic", "vCPU_hours": 2.7, "longest_run": "Our DFT code, HSEsol relaxation (14 atoms, 3×3×3 k-mesh, spin-polarised, 6 steps): 4.4 min on 16 vCPUs (AMD EPYC)"}, {"method": "PBE0", "program": "our DFT code", "values": {"formation energy": -2.858}, "magnetic_order": "antiferromagnetic", "vCPU_hours": 0.9, "longest_run": "Our DFT code, PBE0 single point with band energies (14 atoms, 4×4×4 k-mesh, bands at 1 k-point, spin-polarised): 74 s on 16 vCPUs (Intel Xeon)"}, {"method": "r²SCAN0", "program": "our DFT code", "values": {"formation energy": -3.065}, "magnetic_order": "antiferromagnetic", "vCPU_hours": 0.99, "longest_run": "Our DFT code, r²SCAN0 relaxation (14 atoms, 3×3×3 k-mesh, spin-polarised, 4 steps): 57 s on 16 vCPUs (AMD EPYC)"}, {"method": "r²SCANh", "program": "our DFT code", "values": {"formation energy": -2.997}, "magnetic_order": "antiferromagnetic", "vCPU_hours": 1.6, "longest_run": "Our DFT code, r²SCANh relaxation (14 atoms, 3×3×3 k-mesh, spin-polarised, 4 steps): 2.6 min on 16 vCPUs (AMD EPYC)"}]}, "without_a_value": [{"methods": ["AM05 in VASP"], "why": "It ran, and gave no value of this that we count. Its report says: Elemental O couldn't be calculated in AM05, so there is no formation energy."}, {"methods": ["OFR2 in VASP"], "why": "Our set-up doesn't run it."}], "notes_on_the_results": {"notes_on_several_methods": [{"methods": ["BLYP", "PBE", "PBEsol", "revPBE", "RPBE", "BEEF-vdW"], "note": "Its formation energy is from α-Mn (space group I-43m, taken as ferrimagnetic, unlike the real metal), fcc Al (space group Fm-3m) and O₂ molecules."}, {"methods": ["optB86b-vdW", "optB88-vdW", "PBE+D3", "rev-vdW-DF2", "revPBE+D3", "rVV10", "vdW-DF2", "revTPSS"], "note": "Its formation energy is from antiferromagnetic γ-Mn (space group I4/mmm, not its usual form), fcc Al (space group Fm-3m) and O₂ molecules."}, {"methods": ["LAK", "r²SCAN+D3", "r²SCAN+D4", "SCAN", "B3LYP", "HSE06", "HSEsol", "PBE0", "r²SCAN0", "r²SCANh"], "note": "Its formation energy is from antiferromagnetic δ-Mn (space group Im-3m, not its usual form), fcc Al (space group Fm-3m) and O₂ molecules."}]}}